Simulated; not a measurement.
{"formula": "HfTe5", "space_group": "Cm", "property": "piezoelectric response", "method": {"name": "r²SCAN+rVV10, from the Berry phases and stresses of strained cells, the Born charges and the vibrations at Γ, at 0 K, with the response to a field in r²SCAN", "program": "dft", "known_error": "In our tests of r²SCAN on three crystals like wurtzite, d₃₃ was 2 to 20% from the measured one, and a soft crystal's coefficients, or those whose electrons' and atoms' parts largely cancel, can be much further off."}, "notes": ["The coefficients are the independent ones of one domain, in Voigt's notation, with x along a and y in the plane of a and b. e is for a held strain, and d for a free crystal. Both change sign in the inverted crystal.", "The remaining notes are on the crystal's structure and ground state.", "With spin–orbit coupling a gap in r²SCAN+rVV10 is usually too narrow, so it needn't be nearer the real one than the gap without."], "caution": "Some of these results are doubtful; see the notes after them.", "values": {"largest_longitudinal_e_C_per_m2": 2.08, "largest_longitudinal_d_pC_per_N": 41.6, "largest_shear_d_pC_per_N": 90.8, "size_of_hydrostatic_d_pC_per_N": 18.3, "largest_longitudinal_g_mV_m_per_N": 92.5, "largest_thickness_coupling_k2_percent": 4.8, "largest_shear_thickness_coupling_k2_percent": 11.6, "largest_clamped_film_e31f_C_per_m2": 1.96, "largest_harvesting_figure_GPa": 3.9, "e_C_per_m2": {"e11": -0.26, "e12": -0.42, "e13": -0.36, "e15": -0.26, "e24": -0.45, "e26": -2.39, "e31": 0.39, "e32": 0.07, "e33": 0.16, "e35": -0.06}, "d_pC_per_N": {"d11": -1.7, "d12": -3.5, "d13": -8.8, "d15": -54.1, "d24": -34.4, "d26": -84.1, "d31": 7.5, "d32": -1.2, "d33": 5.4, "d35": -15.7}, "elastic_constants_GPa": {"C11": 55.2, "C12": 17.0, "C13": 3.8, "C22": 88.2, "C23": 9.1, "C33": 29.9, "C44": 11.6, "C55": 4.6, "C66": 28.2, "C15": 1.4, "C25": 0.1, "C35": 1.0, "C46": 0.6}}, "structure": {"cell": {"a": 13.874, "b": 3.976, "c": 8.917, "beta": 127.69}, "sites": [["Hf", "2a", 0, 0, 0], ["Te", "2a", 0.0571, 0, 0.7318], ["Te", "2a", 0.3647, 0, 0.6854], ["Te", "2a", 0.5145, 0, 0.259], ["Te", "2a", 0.695, 0, 0.1925], ["Te", "2a", 0.7539, 0, 0.9136]], "relaxed_in": "r²SCAN+rVV10", "starting_structure": "a calculated one from the Alexandria database"}, "ground_state": {"method": "r²SCAN+rVV10", "program": "dft", "energy_above_hull_meV_per_atom": 40, "magnetic_order": "none"}, "notes_on_the_results": {"notes": ["The longitudinal e is largest in size along (x, y, z) = (0.58, 0.80, 0.10), at −2.08 C/m². Of that, +0.04 comes from the electrons with the atoms held, and −2.12 from the atoms' shifts, to which the vibration at 29 cm⁻¹ (91% Te, by kinetic energy) gives −1.80.", "A plate's most nearly longitudinal thickness vibration has a coupling k² of up to 4.8%, with the plate's normal along (x, y, z) = (0.68, 0.63, 0.37). Along it, the static permittivity with the cell held is 98.9, and the stiffness against stretching is 60 GPa. A shear thickness vibration's k² is up to 11.6%, with the normal along b. Its motion is along (x, y, z) = (1.00, 0.00, 0.07), with an e of 2.41 C/m² in size and a stiffness at zero field of 28.2 GPa. The static permittivity along that normal is 178.", "In a film that its substrate holds in the plane, the transverse coefficient e₃₁,f, which is the charge on its faces for a stretch in the plane, is up to 1.96 C/m² in size, with the film's normal along (x, y, z) = (0.61, 0.77, 0.21). With that normal, e₃₁,f is +1.96 C/m² for a stretch along (x, y, z) = (0.78, −0.62, 0.00), against +0.18 for one across that. Of the +1.96, +0.26 comes from the electrons with the atoms held, and +1.70 from the atoms' shifts, to which the vibration at 29 cm⁻¹ (91% Te, by kinetic energy) gives +2.06. The harvesting figure e₃₁,f²/ε is up to 3.9 GPa, with the normal along (x, y, z) = (0.33, 0.44, 0.84), where e₃₁,f is 1.31 C/m² in size and the film's relative permittivity is 49.3.", "In size, the largest longitudinal d is 41.6 pC/N, along (x, y, z) = (0.57, 0.74, 0.34). The largest voltage coefficient g of a plate with electrodes on its faces, which is d over the free crystal's permittivity, both along its normal, is 92.5 mV m/N, along (x, y, z) = (−0.14, 0.00, 0.99). The largest shear coefficient of any cut is 90.8 pC/N in size, with the field along b, and the shear in a plane that contains the field. The hydrostatic coefficient, which is the polarisation that an equal pressure on all sides gives, is 18.3 pC/N in size.", "A run warned that its k-mesh is coarse for the Berry phase, since the states at two neighbouring points overlap by only 0.68. So e and the figures that follow from it may be off, by an amount that we haven't tested.", "Spin–orbit coupling more than halves the gap in r²SCAN+rVV10, so these values, which leave it out, may be far off.", "The remaining notes are on the crystal's structure and ground state.", "The crystal lies 40 meV per atom above another structure of this formula, a measured one (COD 1527386) in space group Cmcm.", "In r²SCAN+rVV10, a gap as narrow as this crystal's is often half the real one, or less."]}, "run_times": {"this_property": ["r²SCAN+rVV10 finite-difference Γ-point phonons with their ground state, 2 runs (6 atoms): 2.2 min (225 k-points) and 6.7 min (800 k-points) on 16 vCPUs (AMD EPYC).", "r²SCAN DFPT permittivity and Born charges with their ground state (6 atoms, 225 k-points, 450-point k-mesh for the density and further k-points of its own for the field's response): 1.7 min on 16 vCPUs (AMD EPYC).", "r²SCAN+rVV10 single point with Berry-phase polarisation, 9 runs (6 atoms, 12×12×12 k-mesh): 40 s to 2.0 min each on 16 vCPUs (AMD EPYC), summing to 10 min.", "Together these used 5.6 vCPU-hours."]}}